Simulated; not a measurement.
{"series": "A free film of a compound in the phase non-polar orthorhombic (Pbcn) with (011) faces, 12 layers of cations thick, at its crystal's own lattice, bare", "what_changes": "the compound", "about": "These values are gathered from the members' own records, and the series may have further members that aren't given here. A pair of members is compared in the methods that have both. The methods disagree on it if two put it in opposite orders, each by more than any stated margin, and it's otherwise too close to tell if one is within that margin. Signs are counted likewise. A percentage is null where the mean size is within the margin. Agreement between methods doesn't show that they're right.", "quantities": [{"quantity": "the mean surface energy of its two faces, in J/m²", "methods_and_checks": ["Single points, in VASP unless another code is named, on r²SCAN+rVV10 structures that the learned potential PET-MAD searched, at 0 K with static nuclei. One-shot HSE06 is HSE06's energy and levels on r²SCAN+rVV10's orbitals, without self-consistency. r²SCAN+rVV10's bare surface energies, as means over Wulff shapes, against 17 measured on oxides, nearly all by calorimetry on powders: 28% off on average (our mark is 25%), and 7 are too large in size; the changes between them are 79% off (mark 50%), and 37 of 49 go the right way. This missed our marks. The measurements disagree too: monoclinic ZrO2 has 3.45 J/m² by its heat of solution (Radha et al., 2009), and 1.93 by that of adsorbing water (Drazin and Castro, 2015). r²SCAN+rVV10's shifts of the outer atoms, against 18 from diffraction on TiO2, Al2O3, MgO and ZnO: 64% off on average (our mark is 40%), and 12 are too large in size; 16 of 18 have the right sign. This missed our marks. A search with twice the effort, from another seed, found a lower form, by over 0.02 J/m², in 0 of 40 bare films that keep their phase. The largest gain was 0.00 J/m², or 0% of their mean surface energy. The records give the forms so found, but a film with no such start may have missed as much."], "members": [{"member": "HfO2", "r²SCAN+rVV10": 2.065, "r²SCAN": 1.848, "PBEsol": 1.691, "LDA": 1.874, "one-shot HSE06": 1.704}, {"member": "ZrO2", "note": "A film that we count as having left this phase is 0.27 J/m² lower in r²SCAN+rVV10. ZrO2's free Pbcn crystal isn't quite a minimum in r²SCAN+rVV10. Any faces with which it leaves its phase are passed over, so its faces needn't be those that it has at other thicknesses.", "r²SCAN+rVV10": 1.934, "r²SCAN": 1.704, "PBEsol": 1.58, "LDA": 1.822, "one-shot HSE06": 1.573}, {"member": "Hf0.5Zr0.5O2", "r²SCAN+rVV10": 1.937, "r²SCAN": 1.727, "PBEsol": 1.577, "LDA": 1.763, "one-shot HSE06": 1.597}], "agreement": {"margin": 0.02, "all methods": {"on_each_member's_sign": {"agree": 3, "disagree": 0}, "on_each_pair's_order": {"agree": 2, "disagree": 1}}, "r²SCAN against r²SCAN+rVV10": {"on_each_member's_sign": {"agree": 3, "disagree": 0}, "on_each_pair's_order": {"agree": 2, "disagree": 0, "too_close_to_tell": 1}, "mean_difference": -0.219, "mean_absolute_difference_as_percent_of_the_mean_size": 11.1, "mean_absolute_difference_in_changes_between_members_as_percent_of_their_mean_size": 15.3}, "PBEsol against r²SCAN+rVV10": {"on_each_member's_sign": {"agree": 3, "disagree": 0}, "on_each_pair's_order": {"agree": 2, "disagree": 0, "too_close_to_tell": 1}, "mean_difference": -0.363, "mean_absolute_difference_as_percent_of_the_mean_size": 18.3, "mean_absolute_difference_in_changes_between_members_as_percent_of_their_mean_size": 15.3}, "LDA against r²SCAN+rVV10": {"on_each_member's_sign": {"agree": 3, "disagree": 0}, "on_each_pair's_order": {"agree": 2, "disagree": 0, "too_close_to_tell": 1}, "mean_difference": -0.159, "mean_absolute_difference_as_percent_of_the_mean_size": 8.0, "mean_absolute_difference_in_changes_between_members_as_percent_of_their_mean_size": 60.3}, "one-shot HSE06 against r²SCAN+rVV10": {"on_each_member's_sign": {"agree": 3, "disagree": 0}, "on_each_pair's_order": {"agree": 2, "disagree": 0, "too_close_to_tell": 1}, "mean_difference": -0.354, "mean_absolute_difference_as_percent_of_the_mean_size": 17.9, "mean_absolute_difference_in_changes_between_members_as_percent_of_their_mean_size": 16.0}}}, {"quantity": "the film's energy over the compound's usual crystal, in meV per cation", "methods_and_checks": ["Single points, in VASP unless another code is named, on r²SCAN+rVV10 structures that the learned potential PET-MAD searched, at 0 K with static nuclei. One-shot HSE06 is HSE06's energy and levels on r²SCAN+rVV10's orbitals, without self-consistency. r²SCAN+rVV10's bare surface energies, as means over Wulff shapes, against 17 measured on oxides, nearly all by calorimetry on powders: 28% off on average (our mark is 25%), and 7 are too large in size; the changes between them are 79% off (mark 50%), and 37 of 49 go the right way. This missed our marks. The measurements disagree too: monoclinic ZrO2 has 3.45 J/m² by its heat of solution (Radha et al., 2009), and 1.93 by that of adsorbing water (Drazin and Castro, 2015). r²SCAN+rVV10's shifts of the outer atoms, against 18 from diffraction on TiO2, Al2O3, MgO and ZnO: 64% off on average (our mark is 40%), and 12 are too large in size; 16 of 18 have the right sign. This missed our marks. A search with twice the effort, from another seed, found a lower form, by over 0.02 J/m², in 0 of 40 bare films that keep their phase. The largest gain was 0.00 J/m², or 0% of their mean surface energy. The records give the forms so found, but a film with no such start may have missed as much."], "members": [{"member": "HfO2", "r²SCAN+rVV10": 526.9, "r²SCAN": 456.6, "PBEsol": 466.0, "LDA": 553.8, "one-shot HSE06": 400.9}, {"member": "ZrO2", "note": "A film that we count as having left this phase is 0.27 J/m² lower in r²SCAN+rVV10. ZrO2's free Pbcn crystal isn't quite a minimum in r²SCAN+rVV10. Any faces with which it leaves its phase are passed over, so its faces needn't be those that it has at other thicknesses.", "r²SCAN+rVV10": 529.0, "r²SCAN": 466.5, "PBEsol": 475.2, "LDA": 562.3, "one-shot HSE06": 423.0}, {"member": "Hf0.5Zr0.5O2", "r²SCAN+rVV10": 516.7, "r²SCAN": 450.5, "PBEsol": 459.4, "LDA": 544.7, "one-shot HSE06": 399.3}], "agreement": {"margin": 3.0, "all methods": {"on_each_member's_sign": {"agree": 3, "disagree": 0}, "on_each_pair's_order": {"agree": 1, "disagree": 0, "too_close_to_tell": 2}}, "r²SCAN against r²SCAN+rVV10": {"on_each_member's_sign": {"agree": 3, "disagree": 0}, "on_each_pair's_order": {"agree": 2, "disagree": 0, "too_close_to_tell": 1}, "mean_difference": -66.3, "mean_absolute_difference_as_percent_of_the_mean_size": 12.7, "mean_absolute_difference_in_changes_between_members_as_percent_of_their_mean_size": 63.4}, "PBEsol against r²SCAN+rVV10": {"on_each_member's_sign": {"agree": 3, "disagree": 0}, "on_each_pair's_order": {"agree": 2, "disagree": 0, "too_close_to_tell": 1}, "mean_difference": -57.3, "mean_absolute_difference_as_percent_of_the_mean_size": 10.9, "mean_absolute_difference_in_changes_between_members_as_percent_of_their_mean_size": 57.7}, "LDA against r²SCAN+rVV10": {"on_each_member's_sign": {"agree": 3, "disagree": 0}, "on_each_pair's_order": {"agree": 2, "disagree": 0, "too_close_to_tell": 1}, "mean_difference": 29.4, "mean_absolute_difference_as_percent_of_the_mean_size": 5.6, "mean_absolute_difference_in_changes_between_members_as_percent_of_their_mean_size": 52.0}, "one-shot HSE06 against r²SCAN+rVV10": {"on_each_member's_sign": {"agree": 3, "disagree": 0}, "on_each_pair's_order": {"agree": 1, "disagree": 0, "too_close_to_tell": 2}, "mean_difference": -116.0, "mean_absolute_difference_as_percent_of_the_mean_size": 22.2, "mean_absolute_difference_in_changes_between_members_as_percent_of_their_mean_size": 162.6}}}, {"quantity": "the film's gap, in eV", "methods_and_checks": ["Single points, in VASP unless another code is named, on r²SCAN+rVV10 structures that the learned potential PET-MAD searched, at 0 K with static nuclei. One-shot HSE06 is HSE06's energy and levels on r²SCAN+rVV10's orbitals, without self-consistency. The crystals' ionisation energies in HSE06, one-shot or self-consistent, against 9 from photoemission on oxides and GaN: 7% off on average (our mark is 10%), and 3 are too large in size; the changes between them are 71% off (mark 50%), and 24 of 27 go the right way. This missed our marks. A search with twice the effort, from another seed, found a lower form, by over 0.02 J/m², in 0 of 40 bare films that keep their phase. The largest gain was 0.00 J/m², or 0% of their mean surface energy. The records give the forms so found, but a film with no such start may have missed as much. One-shot gaps are wider than self-consistent ones by 10% in TiO2, 32% in CeO2, and within 5% of them in our other compounds that had both."], "members": [{"member": "HfO2", "r²SCAN+rVV10": 4.78, "one-shot HSE06": 5.96}, {"member": "ZrO2", "note": "A film that we count as having left this phase is 0.27 J/m² lower in r²SCAN+rVV10. ZrO2's free Pbcn crystal isn't quite a minimum in r²SCAN+rVV10. Any faces with which it leaves its phase are passed over, so its faces needn't be those that it has at other thicknesses.", "r²SCAN+rVV10": 4.67, "one-shot HSE06": 5.89}, {"member": "Hf0.5Zr0.5O2", "r²SCAN+rVV10": 4.33, "one-shot HSE06": 5.56}], "agreement": {"margin": 0.05, "one-shot HSE06 against r²SCAN+rVV10": {"on_each_member's_sign": {"agree": 3, "disagree": 0}, "on_each_pair's_order": {"agree": 3, "disagree": 0}, "mean_difference": 1.21, "mean_absolute_difference_as_percent_of_the_mean_size": 26.3, "mean_absolute_difference_in_changes_between_members_as_percent_of_their_mean_size": 11.1}}}, {"quantity": "the crystal's ionisation energy through the film's faces, as their mean, in eV", "methods_and_checks": ["Single points, in VASP unless another code is named, on r²SCAN+rVV10 structures that the learned potential PET-MAD searched, at 0 K with static nuclei. One-shot HSE06 is HSE06's energy and levels on r²SCAN+rVV10's orbitals, without self-consistency. The crystals' ionisation energies in HSE06, one-shot or self-consistent, against 9 from photoemission on oxides and GaN: 7% off on average (our mark is 10%), and 3 are too large in size; the changes between them are 71% off (mark 50%), and 24 of 27 go the right way. This missed our marks. A search with twice the effort, from another seed, found a lower form, by over 0.02 J/m², in 0 of 40 bare films that keep their phase. The largest gain was 0.00 J/m², or 0% of their mean surface energy. The records give the forms so found, but a film with no such start may have missed as much. One-shot gaps are wider than self-consistent ones by 10% in TiO2, 32% in CeO2, and within 5% of them in our other compounds that had both."], "members": [{"member": "HfO2", "r²SCAN+rVV10": 8.02, "one-shot HSE06": 8.76}, {"member": "ZrO2", "note": "A film that we count as having left this phase is 0.27 J/m² lower in r²SCAN+rVV10. ZrO2's free Pbcn crystal isn't quite a minimum in r²SCAN+rVV10. Any faces with which it leaves its phase are passed over, so its faces needn't be those that it has at other thicknesses.", "r²SCAN+rVV10": 6.9, "one-shot HSE06": 7.64}, {"member": "Hf0.5Zr0.5O2", "r²SCAN+rVV10": 7.85, "one-shot HSE06": 8.61}], "agreement": {"margin": 0.05, "one-shot HSE06 against r²SCAN+rVV10": {"on_each_member's_sign": {"agree": 3, "disagree": 0}, "on_each_pair's_order": {"agree": 3, "disagree": 0}, "mean_difference": 0.747, "mean_absolute_difference_as_percent_of_the_mean_size": 9.8, "mean_absolute_difference_in_changes_between_members_as_percent_of_their_mean_size": 1.8}}}, {"quantity": "the mean surface stress, in N/m", "methods_and_checks": ["Single points, in VASP unless another code is named, on r²SCAN+rVV10 structures that the learned potential PET-MAD searched, at 0 K with static nuclei. One-shot HSE06 is HSE06's energy and levels on r²SCAN+rVV10's orbitals, without self-consistency. It hasn't been checked against measurements. A search with twice the effort, from another seed, found a lower form, by over 0.02 J/m², in 0 of 40 bare films that keep their phase. The largest gain was 0.00 J/m², or 0% of their mean surface energy. The records give the forms so found, but a film with no such start may have missed as much."], "members": [{"member": "HfO2", "r²SCAN+rVV10": -1.74}, {"member": "ZrO2", "note": "A film that we count as having left this phase is 0.27 J/m² lower in r²SCAN+rVV10. ZrO2's free Pbcn crystal isn't quite a minimum in r²SCAN+rVV10. Any faces with which it leaves its phase are passed over, so its faces needn't be those that it has at other thicknesses.", "r²SCAN+rVV10": -0.15}, {"member": "Hf0.5Zr0.5O2", "r²SCAN+rVV10": -1.61}]}]}